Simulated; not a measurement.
{"series": "Films of Au2InGa2 (space group P6_3/mmc) with diffuse faces", "what_changes": "the face and the current's direction", "about": "These values are gathered from the members' own records, and the series may have further members that aren't given here. A pair of members is compared in the methods that have both. The methods disagree on it if two put it in opposite orders, each by more than any stated margin, and it's otherwise too close to tell if one is within that margin. Signs are counted likewise. A percentage is null where the mean size is within the margin. Agreement between methods doesn't show that they're right.", "quantities": [{"quantity": "the resistivity at 10 nm and 295 K, in µΩ cm", "methods_and_checks": ["Plane-wave PAW DFT, on perfect crystals, each at its functional's own 0 K lattice. Each film or square line is a flawless single crystal at 295 K, with the bulk's bands, and with walls that are assumed to scatter every electron diffusely. Grain boundaries, liners, surface states and confinement are left out, so the narrowest widths only show that model's limit. It's solved in the relaxation-time approximation, in which each state takes the transport time of the nearest patch of the Fermi surface in the bulk's full Boltzmann solution for scattering by phonons. A mean is over 192 evenly spread orientations, as for long grains in series. This model passed its lab check on elemental metals' films. With diffuse faces the main method differed from 16 measured rises in resistivity of thin single-crystal films, of 6 elemental metals and nearly all from one laboratory, by 39% on average (12 too low), where our limit for passing is 50%, and gave about half of the one magnet's. It differed from 12 less certain values by a factor of 1.5 on average. An earlier study of this model missed a stricter limit on more films. Lines are unchecked. No compound has a firm check. The indices count a conventional cell whose a, b and c are 4.22, 4.22 and 13.06 Å."], "members": [{"member": "(0001), with the current along [11-20]", "r²SCAN": 13.9, "PBEsol": 14.5, "RPBE": 19.7, "r²SCAN with spin–orbit coupling": 14.4}, {"member": "(0001), with the current at right angles to [11-20]", "r²SCAN": 13.9, "PBEsol": 14.5, "RPBE": 19.7, "r²SCAN with spin–orbit coupling": 14.4}, {"member": "(10-10), with the current along [-12-10]", "r²SCAN": 14.6, "PBEsol": 15.3, "RPBE": 20.7, "r²SCAN with spin–orbit coupling": 15.3}, {"member": "(10-10), with the current at right angles to [-12-10]", "r²SCAN": 33.6, "PBEsol": 33.3, "RPBE": 35.8, "r²SCAN with spin–orbit coupling": 39.9}, {"member": "(11-20), with the current along [1-100]", "r²SCAN": 15.1, "PBEsol": 15.7, "RPBE": 21.4, "r²SCAN with spin–orbit coupling": 16.1}, {"member": "(11-20), with the current at right angles to [1-100]", "r²SCAN": 34.7, "PBEsol": 34.1, "RPBE": 36.4, "r²SCAN with spin–orbit coupling": 41.1}, {"member": "(10-11), with the current along [-12-10]", "r²SCAN": 14.7, "PBEsol": 15.3, "RPBE": 20.7, "r²SCAN with spin–orbit coupling": 15.3}, {"member": "(10-11), with the current at right angles to [-12-10]", "r²SCAN": 32.0, "PBEsol": 31.8, "RPBE": 34.8, "r²SCAN with spin–orbit coupling": 37.9}], "agreement": {"margin": 0.2, "all methods": {"on_each_member's_sign": {"agree": 8, "disagree": 0}, "on_each_pair's_order": {"agree": 26, "disagree": 0, "too_close_to_tell": 2}}, "PBEsol against r²SCAN": {"on_each_member's_sign": {"agree": 8, "disagree": 0}, "on_each_pair's_order": {"agree": 26, "disagree": 0, "too_close_to_tell": 2}, "mean_difference": 0.25, "mean_absolute_difference_as_percent_of_the_mean_size": 2.4, "mean_absolute_difference_in_changes_between_members_as_percent_of_their_mean_size": 5.4}, "RPBE against r²SCAN": {"on_each_member's_sign": {"agree": 8, "disagree": 0}, "on_each_pair's_order": {"agree": 26, "disagree": 0, "too_close_to_tell": 2}, "mean_difference": 4.59, "mean_absolute_difference_as_percent_of_the_mean_size": 21.3, "mean_absolute_difference_in_changes_between_members_as_percent_of_their_mean_size": 20.7}, "r²SCAN with spin–orbit coupling against r²SCAN": {"on_each_member's_sign": {"agree": 8, "disagree": 0}, "on_each_pair's_order": {"agree": 26, "disagree": 0, "too_close_to_tell": 2}, "mean_difference": 2.74, "mean_absolute_difference_as_percent_of_the_mean_size": 12.7, "mean_absolute_difference_in_changes_between_members_as_percent_of_their_mean_size": 29.2}}}]}